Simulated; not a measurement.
{"formula": "Ba2GeS4", "space_group": "P2_1/m", "property": "large polarons", "method": {"name": "r²SCAN+rVV10, by Fröhlich's model and Feynman's solution of it, from the band masses, the Born charges and the vibrations at Γ, with the response to a field in r²SCAN", "program": "dft", "known_error": "In our tests on six simple semiconductors and halides, the electrons' coupling lay within 20% of the value that follows from measurements in five (listed by Devreese, arXiv:cond-mat/0004497) and was half of it in CuCl (whose measured phonon we took from memory), and holes, edges of d or f bands and compounds of Pb, Bi or Po weren't tested."}, "notes": ["Masses are in electron masses, at the polar phonons' energy from each band edge, and α is the Fröhlich coupling. The model leaves out short-range forces, which can trap a carrier whatever its α.", "Here k is in the reciprocal vectors of the cell that is given.", "The remaining notes are on the crystal's structure and ground state.", "The gap in r²SCAN+rVV10 is typically 20 to 30% too narrow, by our tests."], "caution": "Some of these results are doubtful; see the notes after them.", "values": {"electron_frohlich_coupling": null, "electron_polaron_binding_meV": null, "electron_polaron_mass_m_e": null, "hole_frohlich_coupling": 3.32, "hole_polaron_binding_meV": 85, "hole_polaron_mass_m_e": null, "mean_longitudinal_polar_phonon_meV": 23}, "structure": {"cell": {"a": 6.7, "b": 6.789, "c": 8.904, "beta": 109.34}, "sites": [["Ba", "2e", 0.208, 0.25, 0.0417], ["Ba", "2e", 0.2944, 0.25, 0.5795], ["Ge", "2e", 0.7954, 0.25, 0.2143], ["S", "2e", 0.5838, 0.25, 0.3594], ["S", "2e", 0.6386, 0.25, 0.951], ["S", "4f", -0.008, 0.0061, 0.7241]], "relaxed_in": "r²SCAN+rVV10", "starting_structure": "a calculated one from the Open Quantum Materials Database"}, "ground_state": {"method": "r²SCAN+rVV10", "program": "dft", "energy_above_hull_meV_per_atom": 0, "magnetic_order": "none"}, "notes_on_the_results": {"notes": ["ε∞ is 4.70 and ε₀ is 12.7, and 1/ε∞ − 1/ε₀, as a mean over directions, is 0.132. The longitudinal polar modes that screen most lie between 10 and 52 meV. One mean stands for them only roughly.", "Electrons, at Γ: the conductivity mass is 0.64, and α uses ⟨√m⟩² = 0.84. Summed over the polar modes, α is 2.97, and with a mean phonon of 24 meV the length √(ħ/2mω) is 13.9 Å. The polaron is bound by 73.1 meV, and its mass is 1.6. With the band's anisotropy, the coupling is taken to add to the polaron's mass as α = 3.89 would in a round band. By direction and band, the masses run from about 0.38 to 7.2 or more, so one mass stands for them only roughly. None of these numbers for the electrons counts as a value, since in r²SCAN+rVV10 another valley at the zone-boundary point k = (0.5, 0, 0), or a flat stretch of the band, lies within 0.05 eV of their edge, and the model leaves that out.", "Holes, at Γ: the conductivity mass is 0.65, and α uses ⟨√m⟩² = 1.1. Summed over the polar modes, α is 3.32, and with a mean phonon of 24 meV the length √(ħ/2mω) is 11.7 Å. The polaron is bound by 85.0 meV, and its mass is 4.4. With the band's anisotropy, the coupling is taken to add to the polaron's mass as α = 5.98 would in a round band. By direction and band, the masses run from about 0.23 to 4.9 or more, so one mass stands for them only roughly. The polaron's mass counts as no value, since at so strong a coupling it rises steeply with any error in α, and the carrier may trap itself."]}, "run_times": {"this_property": ["r²SCAN+rVV10 finite-difference Γ-point phonons with their ground state (14 atoms, 48 k-points): 76 s on 16 vCPUs (AMD EPYC).", "r²SCAN DFPT permittivity and Born charges with their ground state (14 atoms, 48 k-points, further k-points of its own for the field's response): 28 s on 16 vCPUs (Intel Xeon).", "r²SCAN+rVV10 single point with band energies, 2 runs (14 atoms, 24 k-points): 6 s (bands at 20 k-points) and 14 s (bands at 105 k-points) on 16 vCPUs (Intel Xeon).", "r²SCAN+rVV10 single point with band energies, 4 runs (14 atoms, 24 k-points): from 7 s (bands at 1 k-point) to 13 s (bands at 15 k-points) on 4 vCPUs, summing to 42 s.", "Together these used 36 vCPU-minutes."]}}